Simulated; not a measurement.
{"formula": "BaZrS3", "space_group": "Pnma", "property": "the band gap in LAK, TASK, mTASK or HLE17, semilocal stand-ins for a hybrid", "method": {"name": "a meta-GGA made for gaps, starting from the crystal as relaxed in r²SCAN+rVV10", "program": "VASP 6.6.1", "settings": {"functional": "TASK"}, "run_in": "TASK", "in_general": "Each meta-GGA is self-consistent on the ground state's structure and magnetic order, without spin–orbit coupling. Against measured gaps, our mean signed errors for s–p semiconductors and for insulators over 4.5 eV were: TASK +0.1 and −0.5 eV, mTASK +0.4 and +0.5, LAK −0.2 and −2.4, HLE17 −0.3 and −1.7, and r²SCAN −0.6 and −2.5. All were low for oxides with empty d shells, and TASK averaged −0.7 in oxides and fluorides. VASP gives the levels, and our own scripts find the band edges. Any check in GPAW calls Libxc through a wrapper of our own for LAK and HLE17, and makes some of its PAW files afresh."}, "values": {"band_gap_in_TASK_in_eV": 1.8, "excess_of_the_least_direct_gap_over_the_band_gap_in_TASK_in_eV": 0}, "structure": {"cell": {"a": 7.098, "b": 9.993, "c": 7.011}, "sites": [["Ba", "4c", 0.0467, 0.25, 0.4902], ["Zr", "4a", 0, 0, 0], ["S", "4c", 0.4951, 0.25, 0.5633], ["S", "8d", 0.2105, 0.533, 0.7105]], "relaxed_in": "r²SCAN+rVV10", "starting_structure": "a calculated one from the Materials Project"}, "notes_on_the_results": {"notes": ["Band gap in TASK, by VASP, on the structure that r²SCAN+rVV10 gave: 1.80 eV, direct, at Γ.", "Band gap in r²SCAN+rVV10 itself, by our DFT code in the ground state: 1.33 eV, direct, at Γ."]}, "run_times": {"this_calculation": ["VASP, TASK ground state and band-edge search (20 atoms, 24 k-points): 10 min on 16 vCPUs (AMD EPYC)."]}}